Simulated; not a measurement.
{"formula": "GaZrSbO6", "space_group": "P4_2nm", "property": "effective masses", "method": {"name": "r²SCAN without spin–orbit coupling or phonons, as the bare bands' conductivity masses, averaged over each edge's carriers at 300 K", "program": "The DFT code and BoltzTraP2 26.3.1", "known_error": "In our tests against HSE06 with spin–orbit coupling, r²SCAN's mean masses were 8% off for the electrons of 12 semiconductors and 13% off for the holes of nine, which were mostly too light."}, "notes": ["A carrier's mass is the harmonic mean over directions.", "The distance to the next band is the least at one k-point, among the states within 0.1 eV of the edge.", "The remaining notes are on the crystal's structure and ground state.", "The gap in r²SCAN is typically 20 to 30% too narrow, by our tests."], "structure": {"cell": {"a": 4.706, "c": 9.338}, "sites": [["Ga", "2a", 0, 0, 0], ["Zr", "2a", 0, 0, 0.3316], ["Sb", "2a", 0, 0, 0.6668], ["O", "4c", 0.1866, 0.1866, 0.8327], ["O", "4c", 0.1992, 0.1992, 0.5075], ["O", "4c", 0.2007, 0.2007, 0.161]], "relaxed_in": "r²SCAN", "starting_structure": "a calculated one from the Alexandria database"}, "values": {"electron_mass_mₑ": 0.49, "electron_masses_by_direction_mₑ": {"in the ab plane": 0.53, "along c": 0.42}, "electron_density_of_states_mass_mₑ": 0.47, "effective_density_of_conduction_states_at_300_K_per_cm3": 8e+18, "conduction_bottom_at": "Γ", "distance_to_the_next_conduction_band_eV": 0.02, "hole_mass_mₑ": 1.8, "hole_masses_by_direction_mₑ": {"in the ab plane": 1.7, "along c": 2.0}, "hole_density_of_states_mass_mₑ": 1.8, "effective_density_of_valence_states_at_300_K_per_cm3": 5.9e+19, "valence_top_at": "Γ", "distance_to_the_next_valence_band_eV": 0.31}, "ground_state": {"method": "r²SCAN", "program": "dft", "energy_above_hull_meV_per_atom": 49, "magnetic_order": "none"}, "run_times": {"this_property": ["r²SCAN single point with band energies, 2 runs (18 atoms, 75 k-points): 16 s (bands at 19 k-points) and 26 s (bands at 40 k-points) on 4 vCPUs (AMD EPYC).", "r²SCAN single point with band energies, 4 runs (18 atoms, 75 k-points): from 19 s (bands at 98 k-points) to 26 s (bands at 320 k-points) on 16 vCPUs (AMD EPYC), summing to 88 s.", "BoltzTraP2, band interpolation and Boltzmann transport (18 atoms, 4 bands, 247 irreducible k-points): 10 s on 4 vCPUs (AMD EPYC).", "Together these used 27 vCPU-minutes."]}}